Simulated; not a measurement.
{"formula": "YFeGe2O7", "space_group": "C2/m", "property": "magnetic ordering temperature, exchange couplings and magnons", "method": {"name": "r²SCAN+U (U = 2.5 eV on Fe) fit to collinear orders' energies, with a classical Monte Carlo", "program": "The DFT code and UppASD 6.0.2", "known_error": "On oxides and fluorides with a U it was mostly too low, and came within a quarter of the measured ordering temperature for 7 of 9 in our first test but only 1 of 11 in a second, where it gave 0.1 to 2 times the measured one, and it was far too high for a ferromagnetic iodide."}, "notes": ["The couplings are from the energies of collinear orders, with the relaxed crystal held. 12 runs were made, in cells of up to 88 atoms. The k-meshes have 12 to 24 points.", "The magnons are from linear spin-wave theory without anisotropy.", "The Curie–Weiss temperature is much rougher than an ordering temperature, and can have the wrong sign where couplings compete.", "A coupling's neighbours are the number of such pairs that an atom of its first site has, on average.", "With the same couplings, quantum spins S would have mean-field and Curie–Weiss temperatures (S + 1)/S times as large as these classical ones.", "With a U the couplings and magnons may still be too strong. Classical spins order too low, which can hide that in the temperature.", "The remaining notes are on the crystal's structure and ground state.", "In our tests on oxides, the gap in r²SCAN with a U missed measured ones by 0.5 eV on average, and was about as often too wide as too narrow.", "r²SCAN+U can choose the wrong magnetic order, or give one to a crystal that really has none."], "caution": "Some of these results are doubtful; see the notes after them.", "values": {"neel_temperature_K": 43, "mean_field_temperature_K": 71, "curie_weiss_temperature_K": -75, "model_keeps_the_order": true, "magnon_bandwidth_meV": 7.5, "fastest_magnon_speed_km_per_s": 4.8, "slowest_magnon_speed_km_per_s": 1.0, "mean_spins_with_what_they_induce_μB": {"Fe": 5.0}, "chief_couplings": [{"pair": "Fe–Fe", "distance_Å": 3.36, "neighbours": 1, "spins": "opposed", "J_meV": -6.33}, {"pair": "Fe–Fe", "distance_Å": 5.16, "neighbours": 1, "spins": "opposed", "J_meV": -3.98}, {"pair": "Fe–Fe", "distance_Å": 5.46, "neighbours": 2, "spins": "parallel", "J_meV": -0.26}, {"pair": "Fe–Fe", "distance_Å": 6.43, "neighbours": 2, "spins": "opposed", "J_meV": -0.21}, {"pair": "Fe–Fe", "distance_Å": 6.86, "neighbours": 4, "spins": "opposed", "J_meV": -2.05}]}, "structure": {"cell": {"a": 10.761, "b": 8.515, "c": 6.712, "beta": 117.64}, "sites": [["Y", "4g", 0, 0.2112, 0], ["Fe", "4h", 0, 0.3029, 0.5], ["Ge", "4i", 0.2211, 0, 0.516], ["Ge", "4i", 0.3006, 0, 0.0707], ["O", "4i", 0.1303, 0, 0.0297], ["O", "4i", 0.3167, 0, 0.8142], ["O", "4i", 0.3682, 0, 0.4648], ["O", "8j", 0.1122, 0.3217, 0.8297], ["O", "8j", 0.1125, 0.1649, 0.4036]], "relaxed_in": "r²SCAN+U (U = 2.5 eV on Fe)", "starting_structure": "a measured one from the Crystallography Open Database"}, "ground_state": {"method": "r²SCAN+U", "program": "dft", "energy_above_hull_meV_per_atom": 24, "magnetic_order": "antiferromagnetic"}, "notes_on_the_results": {"notes": ["They are fitted to E = −Σ J e·e over pairs of unit vectors, so a positive J favours parallel spins. There are 6 couplings, out to 6.9 Å, which take in those of longer bonds. Of the couplings, 1 is too small to tell from none, and taken as none. The fit misses the energies by 0.13 meV per spin, where those energies span 19 meV per spin.", "All of one atom's couplings add up to: Fe +18.4 meV. In such a sum each counts as positive where it favours this order. In the model, parallel spins lie 19 meV per spin above this order, with the structure held.", "In the model this order is stable against every small turn, so no spiral, canting or other order lies lower.", "In one direction its order has next to no stiffness, since its layers or chains are hardly coupled or since couplings cancel, and a lone layer or chain of such spins never quite orders. So the Monte Carlo's figure is only an estimate: the temperature at which the order spreads across the finite sample that was simulated, or across one of its layers. Whether and where the real crystal orders would depend on its anisotropy and on quantum fluctuations, which are left out.", "The remaining notes are on the crystal's structure and ground state.", "The crystal's relaxation began in space group P2_1/m with 44 atoms in the primitive cell, and ended within 0.03 Å of the higher symmetry of space group C2/m."]}, "run_times": {"this_property": ["r²SCAN+U single point, 12 runs (spin-polarised): from 20 s (44 atoms, 24 k-points) to 54 s (88 atoms, 12 k-points) on 16 vCPUs (AMD EPYC), summing to 7.1 min.", "UppASD, classical Heisenberg Monte Carlo temperature scan with the model's ground state and spin waves (8 spins and 40 couplings per cell, supercells of some thousands of spins): 28 s on 16 vCPUs (Intel Xeon).", "Together these used 2.0 vCPU-hours."]}}